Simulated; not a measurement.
{"formula": "LaRh3B2", "space_group": "P6/mmm", "property": "surface energy and work function", "of": {"face": "(0 0 0 1)", "termination": "half a plane of Rh, with LaB2 at 1.56 Å beneath it as cut"}, "method": {"name": "r²SCAN on a slab", "program": "dft", "known_error": "In our r²SCAN tests, work functions were 0.2 eV too low on average and up to 0.7 (37 faces of 16 crystals), and five elements' mean surface energies within 21% of measurement; compounds' are untested."}, "notes": ["The surface stress is rough: in our test on one face of a metal, it went from 0.8 to 1.9 N/m with the mesh and the thickness.", "The cut leaves half of one plane on each side, and a face that ends in a whole plane can have very different values.", "The cut breaks 26.8 Rh–Rh (2.75 to 3.13 Å), 22.9 La–Rh (3.16 Å), 22.9 Rh–B (2.23 Å) and 3.8 La–La (3.13 Å) bonds per nm², for the two new faces together.", "The slab is bare and stoichiometric. A learned potential (PET-OMat) chose its cut and starting positions, from which r²SCAN relaxed it. A reconstruction may have been missed, and no other thickness was tried."], "structure": {"cell": {"a": 5.496, "c": 3.128}, "sites": [["La", "1a", 0, 0, 0], ["Rh", "3g", 0.5, 0, 0.5], ["B", "2c", "1/3", "2/3", 0]], "relaxed_in": "r²SCAN", "starting_structure": "a measured one from the Crystallography Open Database", "slab": {"atoms": 60, "thickness_A": 15.6, "surface_cell": {"a": 5.5, "b": 9.52, "gamma": 90.0}}}, "values": {"surface_energy_J_per_m2": 1.65, "work_function_eV": 3.98, "tensile_surface_stress_averaged_over_directions_N_per_m": -0.8, "outer_atoms_move_out_from_slab_middle_A": {"Rh": -0.49}}, "ground_state": {"method": "r²SCAN", "program": "dft", "energy_above_hull_meV_per_atom": 20, "magnetic_order": "none"}, "run_times": {"this_property": ["The learned potential PET-OMat, first guess at the structure, which DFT may not use (6 atoms): 12 s on 4 vCPUs (Intel Xeon).", "The learned potential PET-OMat, screening and relaxations of candidate slabs, 3 runs (at most 112 atoms): from 41 s (1 face) to 3.3 min (11 faces) on 16 vCPUs (AMD EPYC), summing to 4.9 min.", "r²SCAN relaxation in a fixed cell, 5 runs (cell with vacuum): from 27 s (18 atoms, 84 k-points, 5 steps) to 2.9 min (60 atoms, 24 k-points, 6 steps) on 16 vCPUs (AMD EPYC), summing to 6.9 min.", "r²SCAN single point, 7 runs: from 15 s (12 atoms, 1,260 k-points) to 2.0 min (60 atoms, 54 k-points, cell with vacuum) on 16 vCPUs (AMD EPYC), summing to 7.4 min.", "r²SCAN single point, 3 runs: from 29 s (6 atoms, 2,500 k-points) to 82 s (12 atoms, 1,260 k-points) on 4 vCPUs (AMD EPYC), summing to 2.6 min.", "Together these used 5.3 vCPU-hours.", "These runs were for 5 cuts of its faces together."]}}